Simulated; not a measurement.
{"material": "TiCu on Si(111)", "family": "metallic compounds on silicon and germanium", "design": {"semiconductor": "Si", "face": "(111)", "contact": "TiCu"}, "name": "TiCu on Si(111)", "semiconductor": "Si", "semiconductor_face": "(111)", "contact": "TiCu", "contact_structure": "relaxed from COD 1524654", "contact_space_group": "P4/nmm", "spin": "none, so any magnetic order is left out", "terminating_element": null, "segregated_element": null, "method": "Periodic cells of alternating semiconductor and contact, each with two interfaces and its own orientation of the contact, which takes the strain. The learned potential PET-MAD chose each cell's endings and arrangement. Our DFT code then relaxed all but the semiconductor's middle in r²SCAN (PAW, 480 eV). A barrier joins r²SCAN's Fermi level to the bulk's HSE06 band edges through the electrostatic potential in that middle, with spin–orbit coupling in the valence edge. It and the interface energy are means of the cell's two interfaces. The interface energy is against the bulk semiconductor and the strained contact, whose strain energy is the learned potential's, at the chemical potentials given, which are in the middle of any range that is left free, and against the pure element for any added atoms. That with no reservoir has each cell at the potentials that favour it least, of those that the two crystals allow. A relaxation has settled once its forces are under 0.12 eV/Å and the next step promises under 0.03 eV, or once they are under 0.35 eV/Å and two steps have gained under 0.03 eV.", "check_against_measurements": {"summary": "This method failed its comparison with measurements on such contacts. Against published barriers of 12 compound contacts on Si and Ge, half of them sputtered nitrides and most with one reading, it was 0.30 eV off (root mean square). The difference between two contacts was 0.36 eV off, which is worse than the 0.26 eV of predicting none, and had the right sign in only 7 of 18 pairs that differ by 0.2 eV or more. Three of the nitrides, including the worst miss, had an amorphous layer at the interface, which the calculation lacks, but it fails without them too. SiGe and interface energies are unchecked. So these values are this method's, and aren't known to be a real contact's.", "properties": {}}, "notes": ["every interface is clean and at 0 K; the search lets the outer 3 to 4 Å of each crystal mix, which for a reactive metal can take up most or all of the contact, as that may be only 11 Å thick", "the search is short and can miss the lowest arrangement, and the barriers have no image lowering or band bending", "the k-mesh is shifted to leave out the zone's centre, so states at a band's very edge aren't sampled; a negative barrier means that the Fermi level lies in the band, and its size is rough", "VASP supplied the band edges' small steps from the k-mesh to the true extrema, and the spin–orbit shift"], "caution": "Some of these results are doubtful; see the notes after them.", "electron_barrier_eV": 0.28, "hole_barrier_eV": 0.84, "hse06_band_gap_eV": 1.12, "interface_energy_J_per_m2": 0.21, "interface_energy_with_no_reservoir_J_per_m2": 0.35, "values_are": "means over the cells", "cells_without_a_result": 0, "barrier_standard_error_eV": 0.08, "barrier_standard_error_is": "from the 0.14 eV by which such a contact's cells usually scatter", "chemical_potentials_against_the_elements_eV": {"Si": 0.0, "Ti": -0.15, "Cu": -0.15}, "cells": [{"contact_face": "(101)", "contact_strains_percent": [0.4, -0.8], "area_angstrom2": 102.5, "formula": "Cu40Si127Ti50", "electron_barrier_eV": 0.34, "hole_barrier_eV": 0.78, "interface_energy_J_per_m2": 0.16, "depth_of_the_deepest_atom_whose_bonding_differs_from_the_bulks_angstrom": 3.9, "k_mesh": [4, 2, 1], "largest_force_eV_per_angstrom": 0.038, "relaxation_settled": true, "thickest_mixed_layer_angstrom": 3.0, "contact_atoms": 90, "contact_atoms_over_3.6_angstrom_from_the_semiconductors": 49, "structure_from_the_learned_potential": {"lattice_angstrom": [[0.0, 6.662, 0.0], [-15.386, 0.0, 0.0], [-1.874, 2.365, 36.442]], "species": ["Ti", "Ti", "Ti", "Ti", "Ti", "Cu", "Cu", "Cu", "Cu", "Cu", "Cu", "Cu", "Cu", "Cu", "Cu", "Si", "Ti", "Ti", "Ti", "Si", "Ti", "Ti", "Ti", "Ti", "Ti", "Ti", "Si", "Si", "Si", "Si", "Si", "Si", "Si", "Si", "Si", "Si", "Si", "Si", "Si", "Si", "Ti", "Si", "Si", "Si", "Si", "Si", "Si", "Si", "Si", "Si", "Si", "Si", "Si", "Si", "Si", "Si", "Si", "Si", "Si", "Si", "Si", "Si", "Si", "Si", "Si", "Si", "Si", "Si", "Si", "Si", "Si", "Si", "Si", "Si", "Si", "Si", "Si", "Si", "Si", "Si", "Si", "Si", "Si", "Si", "Si", "Si", "Si", "Si", "Si", "Si", "Si", "Si", "Si", "Si", "Si", "Si", "Si", "Si", "Si", "Si", "Si", "Si", "Si", "Si", "Si", "Si", "Si", "Si", "Si", "Si", "Si", "Si", "Si", "Si", "Si", "Si", "Si", "Si", "Si", "Si", "Si", "Si", "Si", "Si", "Si", "Si", "Si", "Si", "Si", "Si", "Si", "Si", "Si", "Si", "Si", "Si", "Si", "Ti", "Si", "Ti", "Si", "Si", "Si", "Si", "Si", "Si", "Si", "Si", "Si", "Si", "Si", "Si", "Ti", "Ti", "Ti", "Si", "Si", "Ti", "Ti", "Ti", "Ti", "Ti", "Cu", "Cu", "Cu", "Cu", "Cu", "Cu", "Cu", "Cu", "Cu", "Cu", "Ti", "Ti", "Ti", "Ti", "Ti", "Ti", "Ti", "Ti", "Ti", "Ti", "Cu", "Cu", "Cu", "Cu", "Cu", "Cu", "Cu", "Cu", "Cu", "Cu", "Ti", "Ti", "Ti", "Ti", "Ti", "Ti", "Ti", "Ti", "Ti", "Ti", "Cu", "Cu", "Cu", "Cu", "Cu", "Cu", "Cu", "Cu", "Cu", "Cu", "Ti", "Ti", "Ti", "Ti", "Ti"], "cartesian_positions_angstrom": [[-9.353, 6.294, -15.436], [-6.22, 6.28, -15.369], [-12.485, 6.271, -15.261], [-3.094, 6.234, -15.19], [-0.074, 6.211, -15.088], [-11.12, 4.175, -14.795], [-4.643, 4.19, -14.704], [-7.682, 4.229, -14.626], [-13.839, 4.208, -14.403], [-1.637, 4.189, -14.349], [-12.39, 2.263, -13.76], [-3.216, 2.309, -13.749], [0.008, 2.259, -13.711], [-6.329, 2.337, -13.726], [-9.316, 2.381, -13.782], [-9.525, 4.757, -13.356], [-10.789, 0.317, -13.115], [-4.767, 0.35, -13.072], [-7.864, 0.093, -13.026], [-6.053, 4.85, -12.997], [-1.641, 0.34, -12.867], [-13.79, 0.241, -12.802], [0.047, 4.556, -12.304], [-3.501, 4.577, -12.324], [-12.074, 4.57, -12.33], [-7.864, 3.654, -11.759], [-11.816, 2.108, -11.438], [-3.753, 2.135, -11.41], [-0.015, 2.065, -11.364], [-6.558, 1.552, -11.35], [-9.606, 5.647, -11.209], [-1.787, 5.501, -10.749], [-11.931, 6.534, -10.662], [-5.513, 3.724, -10.644], [-3.952, 6.479, -10.608], [-15.07, 6.512, -10.56], [-13.619, 3.396, -10.574], [-10.125, 3.514, -10.541], [-7.205, 5.982, -10.553], [-1.859, 3.176, -10.48], [-9.187, 1.255, -10.392], [-11.589, 6.636, -8.311], [-7.662, -0.004, -8.3], [-5.726, 3.383, -8.281], [-3.869, 6.665, -8.255], [-13.497, 3.33, -8.237], [-9.66, 3.343, -8.228], [-15.345, 6.648, -8.225], [-1.921, 3.311, -8.158], [-9.644, 1.087, -7.528], [-7.692, 4.439, -7.477], [-5.772, 1.157, -7.48], [-11.585, 4.434, -7.45], [-1.918, 1.077, -7.465], [-13.451, 1.124, -7.444], [-0.002, 4.438, -7.434], [-3.841, 4.458, -7.435], [-5.77, 1.11, -5.104], [-7.693, 4.442, -5.104], [-1.923, 1.11, -5.104], [-3.846, 4.442, -5.104], [-13.462, 1.11, -5.104], [0.0, 4.442, -5.104], [-9.616, 1.11, -5.104], [-11.539, 4.442, -5.104], [-3.846, 2.221, -4.318], [-5.77, 5.552, -4.318], [0.0, 2.221, -4.318], [-1.923, 5.552, -4.318], [-11.539, 2.221, -4.318], [-13.462, 5.552, -4.318], [-7.693, 2.221, -4.318], [-9.616, 5.552, -4.318], [-3.846, 2.221, -1.963], [-5.77, 5.552, -1.963], [0.0, 2.221, -1.963], [-1.923, 5.552, -1.963], [-11.539, 2.221, -1.963], [-13.462, 5.552, -1.963], [-7.693, 2.221, -1.963], [-9.616, 5.552, -1.963], [-1.923, 3.331, -1.178], [-3.846, 0.0, -1.178], [-13.462, 3.331, -1.178], [0.0, 6.662, -1.178], [-9.616, 3.331, -1.178], [-11.539, 6.662, -1.178], [-5.77, 3.331, -1.178], [-7.693, 6.662, -1.178], [-1.923, 3.331, 1.178], [-3.846, 6.662, 1.178], [-13.462, 3.331, 1.178], [0.0, 6.662, 1.178], [-9.616, 3.331, 1.178], [-11.539, 6.662, 1.178], [-5.77, 3.331, 1.178], [-7.693, 6.662, 1.178], [0.0, 4.442, 1.963], [-1.923, 1.11, 1.963], [-11.539, 4.442, 1.963], [-13.462, 1.11, 1.963], [-7.693, 4.442, 1.963], [-9.616, 1.11, 1.963], [-3.846, 4.442, 1.963], [-5.77, 1.11, 1.963], [0.0, 4.442, 4.318], [-1.923, 1.11, 4.318], [-11.539, 4.442, 4.318], [-13.462, 1.11, 4.318], [-7.693, 4.442, 4.318], [-9.616, 1.11, 4.318], [-3.846, 4.442, 4.318], [-5.77, 1.11, 4.318], [-13.462, 5.552, 5.104], [0.0, 2.221, 5.104], [-9.616, 5.552, 5.104], [-11.539, 2.221, 5.104], [-5.77, 5.552, 5.104], [-7.693, 2.221, 5.104], [-1.923, 5.552, 5.104], [-3.846, 2.221, 5.104], [-3.876, 2.234, 7.429], [-5.804, 5.517, 7.428], [-15.382, 2.215, 7.422], [-1.94, 5.592, 7.441], [-13.452, 5.522, 7.447], [-11.509, 2.232, 7.485], [-9.628, 5.489, 7.532], [-7.731, 2.216, 7.537], [-1.929, 3.352, 8.102], [-15.364, 6.663, 8.188], [-5.778, 3.327, 8.256], [-13.472, 3.297, 8.226], [-3.902, 0.014, 8.178], [-7.671, 6.627, 8.349], [-11.576, 0.001, 8.304], [-9.627, 3.296, 8.497], [-9.804, 5.474, 10.252], [-1.883, 3.508, 10.401], [-11.029, 2.428, 10.651], [-15.014, 0.234, 10.483], [-5.624, 3.451, 10.599], [-3.995, 0.235, 10.506], [-13.638, 3.108, 10.586], [-12.398, 6.874, 10.569], [-7.02, 6.4, 10.666], [-1.875, 1.191, 10.67], [-8.939, 1.107, 10.87], [-3.709, 4.651, 11.277], [-0.021, 4.6, 11.286], [-7.826, 4.214, 11.527], [-11.952, 4.675, 11.488], [-6.791, 1.944, 12.263], [-0.144, 2.114, 12.225], [-3.724, 2.17, 12.218], [-12.866, 1.933, 12.673], [-9.5, 1.994, 12.918], [-1.987, 6.355, 12.757], [-14.124, 6.345, 12.833], [-5.213, 6.377, 12.746], [-11.136, 6.712, 12.839], [-8.262, 6.363, 13.019], [-9.976, 4.291, 12.904], [-0.386, 4.436, 13.621], [-6.596, 4.38, 13.649], [-3.604, 4.433, 13.624], [-12.725, 4.39, 13.696], [-1.968, 2.53, 14.219], [-11.233, 2.554, 14.384], [-5.14, 2.488, 14.337], [-8.021, 2.548, 14.573], [-14.297, 2.557, 14.479], [-3.529, 0.51, 14.962], [-0.474, 0.5, 14.999], [-6.561, 0.466, 15.121], [-12.753, 0.527, 15.135], [-9.668, 0.584, 15.234], [-5.048, 4.913, 15.672], [-8.155, 4.924, 15.685], [-11.147, 4.968, 15.621], [-14.305, 4.945, 15.694], [-2.001, 4.942, 15.606], [-6.498, 2.912, 16.426], [-9.704, 2.905, 16.44], [-12.708, 2.962, 16.362], [-0.528, 2.93, 16.305], [-3.504, 2.927, 16.242], [-4.95, 1.039, 17.12], [-8.035, 1.041, 17.195], [-11.28, 1.038, 17.213], [-14.354, 1.07, 17.1], [-2.033, 1.066, 17.049], [-6.528, 5.685, 17.865], [-9.664, 5.696, 17.848], [-12.781, 5.698, 17.851], [-0.516, 5.722, 17.814], [-3.476, 5.708, 17.864], [-4.972, 3.416, 18.434], [-8.09, 3.44, 18.408], [-11.235, 3.458, 18.412], [-14.348, 3.435, 18.375], [-2.001, 3.43, 18.4], [-6.458, 1.408, 19.156], [-9.645, 1.456, 19.063], [-12.86, 1.414, 19.129], [-0.556, 1.452, 19.131], [-3.421, 1.413, 19.198], [-4.91, 6.191, 19.939], [-8.113, 6.234, 19.825], [-11.189, 6.237, 19.871], [-14.469, 6.226, 19.804], [-1.959, 6.205, 20.05], [-6.55, 4.192, 20.575], [-9.658, 4.212, 20.585], [-12.806, 4.202, 20.532], [-0.452, 4.192, 20.631], [-3.471, 4.174, 20.693]]}, "structure_relaxed_in_r2scan": {"lattice_angstrom": [[0.0, 6.662, 0.0], [-15.386, 0.0, 0.0], [-1.847, 2.468, 36.384]], "species": ["Ti", "Ti", "Ti", "Ti", "Ti", "Cu", "Cu", "Cu", "Cu", "Cu", "Cu", "Cu", "Cu", "Cu", "Cu", "Si", "Ti", "Ti", "Ti", "Si", "Ti", "Ti", "Ti", "Ti", "Ti", "Ti", "Si", "Si", "Si", "Si", "Si", "Si", "Si", "Si", "Si", "Si", "Si", "Si", "Si", "Si", "Ti", "Si", "Si", "Si", "Si", "Si", "Si", "Si", "Si", "Si", "Si", "Si", "Si", "Si", "Si", "Si", "Si", "Si", "Si", "Si", "Si", "Si", "Si", "Si", "Si", "Si", "Si", "Si", "Si", "Si", "Si", "Si", "Si", "Si", "Si", "Si", "Si", "Si", "Si", "Si", "Si", "Si", "Si", "Si", "Si", "Si", "Si", "Si", "Si", "Si", "Si", "Si", "Si", "Si", "Si", "Si", "Si", "Si", "Si", "Si", "Si", "Si", "Si", "Si", "Si", "Si", "Si", "Si", "Si", "Si", "Si", "Si", "Si", "Si", "Si", "Si", "Si", "Si", "Si", "Si", "Si", "Si", "Si", "Si", "Si", "Si", "Si", "Si", "Si", "Si", "Si", "Si", "Si", "Si", "Si", "Si", "Si", "Ti", "Si", "Ti", "Si", "Si", "Si", "Si", "Si", "Si", "Si", "Si", "Si", "Si", "Si", "Si", "Ti", "Ti", "Ti", "Si", "Si", "Ti", "Ti", "Ti", "Ti", "Ti", "Cu", "Cu", "Cu", "Cu", "Cu", "Cu", "Cu", "Cu", "Cu", "Cu", "Ti", "Ti", "Ti", "Ti", "Ti", "Ti", "Ti", "Ti", "Ti", "Ti", "Cu", "Cu", "Cu", "Cu", "Cu", "Cu", "Cu", "Cu", "Cu", "Cu", "Ti", "Ti", "Ti", "Ti", "Ti", "Ti", "Ti", "Ti", "Ti", "Ti", "Cu", "Cu", "Cu", "Cu", "Cu", "Cu", "Cu", "Cu", "Cu", "Cu", "Ti", "Ti", "Ti", "Ti", "Ti"], "cartesian_positions_angstrom": [[-9.374, 6.259, -15.402], [-6.252, 6.266, -15.347], [-12.492, 6.253, -15.261], [-3.15, 6.221, -15.182], [-0.119, 6.204, -15.101], [-11.112, 4.16, -14.775], [-4.678, 4.164, -14.689], [-7.714, 4.216, -14.612], [-13.887, 4.203, -14.415], [-1.684, 4.179, -14.392], [-12.418, 2.252, -13.772], [-3.26, 2.292, -13.736], [-0.034, 2.232, -13.721], [-6.364, 2.333, -13.717], [-9.326, 2.373, -13.764], [-9.538, 4.715, -13.318], [-10.847, 0.299, -13.101], [-4.789, 0.351, -13.038], [-7.909, 0.076, -13.015], [-6.076, 4.848, -13.009], [-1.685, 0.307, -12.883], [-13.848, 0.236, -12.839], [-0.035, 4.482, -12.326], [-3.534, 4.535, -12.348], [-12.095, 4.529, -12.35], [-7.838, 3.772, -11.641], [-11.875, 2.08, -11.442], [-3.812, 2.104, -11.372], [0.003, 2.028, -11.361], [-6.621, 1.614, -11.376], [-9.634, 5.678, -11.214], [-1.81, 5.444, -10.729], [-11.999, 6.488, -10.684], [-5.482, 3.717, -10.595], [-3.978, 6.372, -10.592], [-15.061, 6.434, -10.585], [-13.651, 3.44, -10.561], [-10.187, 3.526, -10.64], [-7.295, 6.096, -10.534], [-1.879, 3.098, -10.495], [-9.322, 1.26, -10.312], [-11.56, 6.657, -8.344], [-7.65, 0.007, -8.263], [-5.711, 3.385, -8.261], [-3.848, 6.671, -8.257], [-13.48, 3.347, -8.238], [-9.644, 3.362, -8.289], [-15.318, 6.661, -8.248], [-1.9, 3.322, -8.169], [-9.628, 1.129, -7.509], [-7.689, 4.437, -7.481], [-5.755, 1.155, -7.47], [-11.55, 4.451, -7.466], [-1.895, 1.084, -7.467], [-13.425, 1.132, -7.449], [0.017, 4.452, -7.431], [-3.824, 4.462, -7.428], [-5.77, 1.11, -5.104], [-7.693, 4.442, -5.104], [-1.923, 1.11, -5.104], [-3.846, 4.442, -5.104], [-13.462, 1.11, -5.104], [0.0, 4.442, -5.104], [-9.616, 1.11, -5.104], [-11.539, 4.442, -5.104], [-3.846, 2.221, -4.318], [-5.77, 5.552, -4.318], [0.0, 2.221, -4.318], [-1.923, 5.552, -4.318], [-11.539, 2.221, -4.318], [-13.462, 5.552, -4.318], [-7.693, 2.221, -4.318], [-9.616, 5.552, -4.318], [-3.846, 2.221, -1.963], [-5.77, 5.552, -1.963], [0.0, 2.221, -1.963], [-1.923, 5.552, -1.963], [-11.539, 2.221, -1.963], [-13.462, 5.552, -1.963], [-7.693, 2.221, -1.963], [-9.616, 5.552, -1.963], [-1.923, 3.331, -1.178], [-3.846, 0.0, -1.178], [-13.462, 3.331, -1.178], [0.0, 6.662, -1.178], [-9.616, 3.331, -1.178], [-11.539, 6.662, -1.178], [-5.77, 3.331, -1.178], [-7.693, 6.662, -1.178], [-1.923, 3.331, 1.178], [-3.846, 6.662, 1.178], [-13.462, 3.331, 1.178], [0.0, 6.662, 1.178], [-9.616, 3.331, 1.178], [-11.539, 6.662, 1.178], [-5.77, 3.331, 1.178], [-7.693, 6.662, 1.178], [0.0, 4.442, 1.963], [-1.923, 1.11, 1.963], [-11.539, 4.442, 1.963], [-13.462, 1.11, 1.963], [-7.693, 4.442, 1.963], [-9.616, 1.11, 1.963], [-3.846, 4.442, 1.963], [-5.77, 1.11, 1.963], [0.0, 4.442, 4.318], [-1.923, 1.11, 4.318], [-11.539, 4.442, 4.318], [-13.462, 1.11, 4.318], [-7.693, 4.442, 4.318], [-9.616, 1.11, 4.318], [-3.846, 4.442, 4.318], [-5.77, 1.11, 4.318], [-13.462, 5.552, 5.104], [0.0, 2.221, 5.104], [-9.616, 5.552, 5.104], [-11.539, 2.221, 5.104], [-5.77, 5.552, 5.104], [-7.693, 2.221, 5.104], [-1.923, 5.552, 5.104], [-3.846, 2.221, 5.104], [-3.876, 2.235, 7.437], [-5.822, 5.534, 7.43], [-15.38, 2.215, 7.413], [-1.948, 5.591, 7.45], [-13.456, 5.529, 7.442], [-11.492, 2.242, 7.485], [-9.641, 5.477, 7.533], [-7.736, 2.216, 7.542], [-1.924, 3.347, 8.119], [-15.372, 6.663, 8.213], [-5.777, 3.341, 8.254], [-13.472, 3.3, 8.22], [-3.915, 0.009, 8.201], [-7.693, 6.626, 8.375], [-11.582, 0.002, 8.304], [-9.619, 3.289, 8.537], [-9.791, 5.554, 10.276], [-1.821, 3.564, 10.424], [-11.021, 2.363, 10.689], [-14.881, 0.353, 10.476], [-5.614, 3.467, 10.59], [-3.986, 0.28, 10.524], [-13.612, 2.882, 10.543], [-12.364, 6.849, 10.591], [-6.993, 6.301, 10.679], [-1.842, 1.218, 10.63], [-8.755, 1.221, 10.762], [-3.682, 4.668, 11.274], [0.123, 4.546, 11.268], [-7.878, 4.141, 11.522], [-11.98, 4.6, 11.493], [-6.728, 1.896, 12.238], [-0.132, 2.117, 12.244], [-3.69, 2.211, 12.227], [-12.88, 1.886, 12.755], [-9.517, 1.926, 12.859], [-1.953, 6.335, 12.741], [-14.153, 6.273, 12.829], [-5.173, 6.331, 12.749], [-11.181, 6.617, 12.879], [-8.252, 6.34, 12.964], [-9.968, 4.244, 12.884], [-0.395, 4.398, 13.62], [-6.592, 4.328, 13.62], [-3.566, 4.419, 13.627], [-12.733, 4.31, 13.693], [-1.964, 2.491, 14.255], [-11.2, 2.502, 14.389], [-5.109, 2.469, 14.338], [-8.04, 2.496, 14.52], [-14.323, 2.521, 14.496], [-3.514, 0.47, 14.956], [-0.466, 0.458, 15.002], [-6.569, 0.453, 15.069], [-12.756, 0.478, 15.144], [-9.661, 0.541, 15.196], [-5.049, 4.899, 15.65], [-8.152, 4.904, 15.636], [-11.159, 4.939, 15.628], [-14.305, 4.92, 15.7], [-1.989, 4.911, 15.625], [-6.532, 2.912, 16.371], [-9.693, 2.896, 16.4], [-12.703, 2.934, 16.341], [-0.519, 2.908, 16.32], [-3.507, 2.91, 16.259], [-4.987, 1.043, 17.08], [-8.057, 1.056, 17.145], [-11.245, 1.051, 17.177], [-14.348, 1.062, 17.093], [-2.021, 1.049, 17.04], [-6.557, 5.702, 17.81], [-9.659, 5.714, 17.811], [-12.763, 5.715, 17.833], [-0.501, 5.728, 17.81], [-3.497, 5.721, 17.832], [-5.0, 3.452, 18.404], [-8.098, 3.474, 18.37], [-11.22, 3.484, 18.375], [-14.33, 3.468, 18.365], [-1.997, 3.457, 18.393], [-6.496, 1.452, 19.114], [-9.636, 1.488, 19.04], [-12.833, 1.457, 19.09], [-0.528, 1.481, 19.107], [-3.456, 1.454, 19.156], [-4.965, 6.252, 19.878], [-8.119, 6.287, 19.799], [-11.174, 6.287, 19.845], [-14.421, 6.276, 19.782], [-1.972, 6.262, 19.983], [-6.562, 4.262, 20.537], [-9.656, 4.276, 20.536], [-12.779, 4.266, 20.508], [-0.446, 4.27, 20.576], [-3.493, 4.257, 20.636]]}}, {"contact_face": "(101)", "contact_strains_percent": [0.4, -7.0], "area_angstrom2": 76.9, "formula": "Cu32Si95Ti44", "electron_barrier_eV": 0.24, "hole_barrier_eV": 0.88, "interface_energy_J_per_m2": 0.13, "rough_electron_barriers_at_the_semiconductors_upper_and_lower_faces_from_the_field_in_its_middle_eV": [0.36, 0.13], "depth_of_the_deepest_atom_whose_bonding_differs_from_the_bulks_angstrom": 4.0, "k_mesh": [4, 2, 1], "largest_force_eV_per_angstrom": 0.032, "relaxation_settled": true, "thickest_mixed_layer_angstrom": 3.7, "contact_atoms": 76, "contact_atoms_over_3.6_angstrom_from_the_semiconductors": 40, "structure_from_the_learned_potential": {"lattice_angstrom": [[0.0, 6.662, 0.0], [-11.539, 0.0, 0.0], [2.203, -0.557, 37.633]], "species": ["Ti", "Ti", "Ti", "Ti", "Cu", "Cu", "Cu", "Cu", "Cu", "Cu", "Cu", "Cu", "Ti", "Ti", "Ti", "Ti", "Ti", "Ti", "Ti", "Si", "Ti", "Si", "Ti", "Si", "Si", "Si", "Si", "Si", "Si", "Si", "Si", "Si", "Si", "Ti", "Si", "Si", "Si", "Si", "Si", "Si", "Si", "Si", "Si", "Si", "Si", "Si", "Si", "Si", "Si", "Si", "Si", "Si", "Si", "Si", "Si", "Si", "Si", "Si", "Si", "Si", "Si", "Si", "Si", "Si", "Si", "Si", "Si", "Si", "Si", "Si", "Si", "Si", "Si", "Si", "Si", "Si", "Si", "Si", "Si", "Si", "Si", "Si", "Si", "Si", "Si", "Si", "Si", "Si", "Si", "Si", "Si", "Si", "Si", "Si", "Si", "Si", "Si", "Si", "Si", "Si", "Si", "Si", "Si", "Si", "Si", "Si", "Ti", "Ti", "Si", "Si", "Si", "Ti", "Si", "Si", "Si", "Si", "Si", "Si", "Ti", "Ti", "Ti", "Ti", "Ti", "Ti", "Si", "Ti", "Si", "Cu", "Cu", "Cu", "Cu", "Cu", "Cu", "Cu", "Cu", "Ti", "Ti", "Ti", "Ti", "Ti", "Ti", "Ti", "Ti", "Cu", "Cu", "Cu", "Cu", "Cu", "Cu", "Cu", "Cu", "Ti", "Ti", "Ti", "Ti", "Ti", "Ti", "Ti", "Ti", "Cu", "Cu", "Cu", "Cu", "Cu", "Cu", "Cu", "Cu", "Ti", "Ti", "Ti", "Ti"], "cartesian_positions_angstrom": [[-11.554, 5.543, -15.99], [-2.997, 5.561, -15.81], [-8.622, 5.563, -15.785], [-5.788, 5.565, -15.673], [-1.425, 3.604, -15.145], [-10.213, 3.536, -15.143], [-7.152, 3.469, -15.075], [-4.437, 3.456, -14.95], [-2.839, 1.578, -14.426], [-8.579, 1.571, -14.252], [-5.852, 1.424, -14.223], [-0.166, 1.829, -14.154], [-1.407, 6.223, -13.793], [-10.195, 6.31, -13.69], [-7.342, 6.177, -13.22], [-4.233, 6.14, -13.15], [-8.819, 3.812, -13.117], [-2.715, 3.896, -13.018], [-5.91, 3.779, -12.789], [-4.239, 1.986, -12.594], [-11.531, 4.191, -12.403], [-10.724, 1.762, -12.077], [-1.808, 1.559, -11.863], [-7.632, 2.103, -11.608], [-2.176, 5.751, -11.431], [-9.404, 5.496, -11.362], [-5.867, 5.655, -11.154], [-11.504, 6.519, -10.824], [-9.527, 3.224, -10.606], [-4.08, 0.565, -10.565], [-1.574, 3.662, -10.535], [-5.589, 2.506, -10.482], [-7.735, 0.119, -10.415], [-3.988, 4.442, -10.152], [-11.512, 6.659, -8.384], [-5.784, 3.308, -8.26], [-9.623, 3.316, -8.253], [-1.905, 3.338, -8.239], [-3.83, 6.677, -8.253], [-7.682, 0.042, -8.113], [-1.877, 1.087, -7.499], [-11.529, 4.484, -7.477], [-3.852, 4.439, -7.464], [-7.698, 4.442, -7.476], [-9.649, 1.108, -7.452], [-5.73, 1.114, -7.411], [-5.77, 1.11, -5.104], [-7.693, 4.442, -5.104], [-1.923, 1.11, -5.104], [-3.846, 4.442, -5.104], [-9.616, 1.11, -5.104], [0.0, 4.442, -5.104], [-3.846, 2.221, -4.318], [-5.77, 5.552, -4.318], [0.0, 2.221, -4.318], [-1.923, 5.552, -4.318], [-7.693, 2.221, -4.318], [-9.616, 5.552, -4.318], [-3.846, 2.221, -1.963], [-5.77, 5.552, -1.963], [0.0, 2.221, -1.963], [-1.923, 5.552, -1.963], [-7.693, 2.221, -1.963], [-9.616, 5.552, -1.963], [-1.923, 3.331, -1.178], [-3.846, 6.662, -1.178], [-9.616, 3.331, -1.178], [0.0, 6.662, -1.178], [-5.77, 3.331, -1.178], [-7.693, 6.662, -1.178], [-1.923, 3.331, 1.178], [-3.846, 6.662, 1.178], [-9.616, 3.331, 1.178], [0.0, 6.662, 1.178], [-5.77, 3.331, 1.178], [-7.693, 6.662, 1.178], [0.0, 4.442, 1.963], [-1.923, 1.11, 1.963], [-7.693, 4.442, 1.963], [-9.616, 1.11, 1.963], [-3.846, 4.442, 1.963], [-5.77, 1.11, 1.963], [0.0, 4.442, 4.318], [-1.923, 1.11, 4.318], [-7.693, 4.442, 4.318], [-9.616, 1.11, 4.318], [-3.846, 4.442, 4.318], [-5.77, 1.11, 4.318], [-9.616, 5.552, 5.104], [0.0, 2.221, 5.104], [-5.77, 5.552, 5.104], [-7.693, 2.221, 5.104], [-1.923, 5.552, 5.104], [-3.846, 2.221, 5.104], [-0.02, 2.198, 7.402], [-3.837, 2.185, 7.432], [-1.912, 5.549, 7.451], [-7.66, 2.193, 7.452], [-5.81, 5.581, 7.498], [-9.615, 5.617, 7.519], [-3.835, 6.637, 8.202], [-9.599, 3.355, 8.222], [-5.692, 3.359, 8.276], [-1.977, 3.346, 8.286], [-0.041, 6.628, 8.454], [-7.704, 6.654, 8.514], [-11.425, 2.28, 9.856], [-7.877, 2.231, 9.996], [-9.748, 0.402, 10.162], [-0.537, 4.944, 10.47], [-3.727, 6.518, 10.523], [-9.648, 4.445, 10.593], [-5.258, 3.421, 10.605], [-2.301, 3.364, 10.684], [-7.282, 4.394, 11.303], [-5.656, 1.18, 11.3], [-1.68, 1.086, 11.336], [-9.748, 2.081, 11.856], [-7.943, 0.032, 11.935], [-11.062, 6.426, 12.326], [-5.245, 5.468, 12.356], [-2.24, 5.432, 12.359], [-0.335, 3.441, 12.628], [-3.786, 3.19, 12.86], [-3.642, 0.748, 13.006], [-9.051, 4.105, 13.235], [-6.553, 3.51, 13.596], [-5.702, 1.294, 13.68], [-1.6, 1.385, 13.732], [-8.152, 1.699, 13.936], [-10.612, 1.678, 14.026], [-6.833, 5.955, 14.549], [-9.398, 6.2, 14.647], [-0.558, 5.929, 14.603], [-3.631, 5.781, 14.629], [-2.067, 3.81, 15.208], [-10.748, 3.941, 15.493], [-4.988, 3.849, 15.489], [-7.932, 3.936, 15.747], [-3.57, 1.531, 15.82], [-6.534, 1.587, 16.065], [-9.356, 1.621, 16.268], [-0.64, 1.566, 16.082], [-5.099, 6.209, 16.654], [-7.924, 6.191, 16.875], [-10.773, 6.172, 16.811], [-2.126, 6.181, 16.621], [-3.528, 4.309, 17.494], [-6.335, 4.302, 17.678], [-9.428, 4.266, 17.776], [-0.779, 4.281, 17.514], [-4.982, 2.235, 18.292], [-7.871, 2.249, 18.408], [-10.87, 2.249, 18.406], [-2.179, 2.243, 18.27], [-3.597, -0.068, 18.818], [-6.441, -0.035, 18.942], [-9.366, -0.047, 18.97], [-0.749, -0.056, 18.88], [-4.933, 4.582, 19.728], [-7.797, 4.585, 19.67], [-10.98, 4.57, 19.68], [-2.195, 4.583, 19.666], [-3.552, 2.673, 20.492], [-6.406, 2.676, 20.513], [-9.368, 2.695, 20.42], [-0.812, 2.654, 20.558], [-5.004, 0.616, 21.206], [-7.911, 0.641, 21.24], [-10.8, 0.63, 21.169], [-2.194, 0.604, 21.162]]}, "structure_relaxed_in_r2scan": {"lattice_angstrom": [[0.0, 6.662, 0.0], [-11.539, 0.0, 0.0], [2.215, -0.378, 37.573]], "species": ["Ti", "Ti", "Ti", "Ti", "Cu", "Cu", "Cu", "Cu", "Cu", "Cu", "Cu", "Cu", "Ti", "Ti", "Ti", "Ti", "Ti", "Ti", "Ti", "Si", "Ti", "Si", "Ti", "Si", "Si", "Si", "Si", "Si", "Si", "Si", "Si", "Si", "Si", "Ti", "Si", "Si", "Si", "Si", "Si", "Si", "Si", "Si", "Si", "Si", "Si", "Si", "Si", "Si", "Si", "Si", "Si", "Si", "Si", "Si", "Si", "Si", "Si", "Si", "Si", "Si", "Si", "Si", "Si", "Si", "Si", "Si", "Si", "Si", "Si", "Si", "Si", "Si", "Si", "Si", "Si", "Si", "Si", "Si", "Si", "Si", "Si", "Si", "Si", "Si", "Si", "Si", "Si", "Si", "Si", "Si", "Si", "Si", "Si", "Si", "Si", "Si", "Si", "Si", "Si", "Si", "Si", "Si", "Si", "Si", "Si", "Si", "Ti", "Ti", "Si", "Si", "Si", "Ti", "Si", "Si", "Si", "Si", "Si", "Si", "Ti", "Ti", "Ti", "Ti", "Ti", "Ti", "Si", "Ti", "Si", "Cu", "Cu", "Cu", "Cu", "Cu", "Cu", "Cu", "Cu", "Ti", "Ti", "Ti", "Ti", "Ti", "Ti", "Ti", "Ti", "Cu", "Cu", "Cu", "Cu", "Cu", "Cu", "Cu", "Cu", "Ti", "Ti", "Ti", "Ti", "Ti", "Ti", "Ti", "Ti", "Cu", "Cu", "Cu", "Cu", "Cu", "Cu", "Cu", "Cu", "Ti", "Ti", "Ti", "Ti"], "cartesian_positions_angstrom": [[-11.551, 5.477, -15.927], [-2.988, 5.542, -15.816], [-8.615, 5.531, -15.784], [-5.782, 5.553, -15.687], [-1.472, 3.579, -15.137], [-10.173, 3.512, -15.102], [-7.15, 3.452, -15.103], [-4.42, 3.44, -14.997], [-2.83, 1.577, -14.401], [-8.574, 1.574, -14.241], [-5.82, 1.421, -14.258], [-0.17, 1.832, -14.178], [-1.383, 6.245, -13.802], [-10.191, 6.316, -13.712], [-7.324, 6.21, -13.228], [-4.26, 6.141, -13.166], [-8.756, 3.833, -13.094], [-2.776, 3.912, -13.018], [-5.903, 3.754, -12.841], [-4.247, 1.955, -12.597], [-11.547, 4.155, -12.518], [-10.687, 1.751, -12.115], [-1.768, 1.579, -11.769], [-7.637, 2.162, -11.558], [-2.213, 5.797, -11.468], [-9.405, 5.532, -11.371], [-5.901, 5.572, -11.142], [-11.508, 6.516, -10.875], [-9.548, 3.267, -10.607], [-4.118, 0.542, -10.558], [-1.532, 3.763, -10.538], [-5.57, 2.524, -10.469], [-7.717, 0.138, -10.432], [-3.964, 4.456, -10.144], [-11.528, 6.654, -8.402], [-5.803, 3.314, -8.252], [-9.647, 3.324, -8.258], [-1.922, 3.344, -8.262], [-3.846, 6.684, -8.247], [-7.691, 0.047, -8.124], [-1.893, 1.091, -7.505], [-11.555, 4.483, -7.472], [-3.87, 4.44, -7.45], [-7.717, 4.442, -7.475], [-9.664, 1.106, -7.46], [-5.74, 1.116, -7.409], [-5.77, 1.11, -5.104], [-7.693, 4.442, -5.104], [-1.923, 1.11, -5.104], [-3.846, 4.442, -5.104], [-9.616, 1.11, -5.104], [0.0, 4.442, -5.104], [-3.846, 2.221, -4.318], [-5.77, 5.552, -4.318], [0.0, 2.221, -4.318], [-1.923, 5.552, -4.318], [-7.693, 2.221, -4.318], [-9.616, 5.552, -4.318], [-3.846, 2.221, -1.963], [-5.77, 5.552, -1.963], [0.0, 2.221, -1.963], [-1.923, 5.552, -1.963], [-7.693, 2.221, -1.963], [-9.616, 5.552, -1.963], [-1.923, 3.331, -1.178], [-3.846, 6.662, -1.178], [-9.616, 3.331, -1.178], [0.0, 6.662, -1.178], [-5.77, 3.331, -1.178], [-7.693, 6.662, -1.178], [-1.923, 3.331, 1.178], [-3.846, 6.662, 1.178], [-9.616, 3.331, 1.178], [0.0, 6.662, 1.178], [-5.77, 3.331, 1.178], [-7.693, 6.662, 1.178], [0.0, 4.442, 1.963], [-1.923, 1.11, 1.963], [-7.693, 4.442, 1.963], [-9.616, 1.11, 1.963], [-3.846, 4.442, 1.963], [-5.77, 1.11, 1.963], [0.0, 4.442, 4.318], [-1.923, 1.11, 4.318], [-7.693, 4.442, 4.318], [-9.616, 1.11, 4.318], [-3.846, 4.442, 4.318], [-5.77, 1.11, 4.318], [-9.616, 5.552, 5.104], [0.0, 2.221, 5.104], [-5.77, 5.552, 5.104], [-7.693, 2.221, 5.104], [-1.923, 5.552, 5.104], [-3.846, 2.221, 5.104], [-0.012, 2.194, 7.395], [-3.833, 2.185, 7.442], [-1.919, 5.542, 7.44], [-7.669, 2.186, 7.446], [-5.825, 5.578, 7.506], [-9.631, 5.618, 7.514], [-3.839, 6.622, 8.21], [-9.593, 3.345, 8.212], [-5.693, 3.352, 8.283], [-1.979, 3.344, 8.32], [-0.069, 6.634, 8.438], [-7.725, 6.638, 8.568], [-11.45, 2.323, 9.853], [-7.892, 2.248, 9.996], [-9.797, 0.425, 10.155], [-0.563, 4.964, 10.476], [-3.697, 6.513, 10.533], [-9.653, 4.436, 10.574], [-5.263, 3.41, 10.621], [-2.312, 3.366, 10.735], [-7.261, 4.427, 11.238], [-5.651, 1.146, 11.266], [-1.652, 1.037, 11.288], [-9.755, 2.044, 11.855], [-7.947, 0.056, 11.905], [-10.966, 6.322, 12.378], [-5.24, 5.454, 12.379], [-2.197, 5.428, 12.407], [-0.341, 3.434, 12.631], [-3.796, 3.171, 12.881], [-3.607, 0.742, 13.022], [-8.996, 4.07, 13.193], [-6.541, 3.458, 13.588], [-5.688, 1.25, 13.67], [-1.566, 1.333, 13.735], [-8.135, 1.66, 13.929], [-10.6, 1.66, 14.016], [-6.82, 5.934, 14.556], [-9.363, 6.16, 14.624], [-0.538, 5.896, 14.646], [-3.646, 5.766, 14.643], [-2.083, 3.777, 15.231], [-10.717, 3.892, 15.455], [-4.985, 3.825, 15.5], [-7.892, 3.889, 15.757], [-3.558, 1.515, 15.845], [-6.509, 1.564, 16.068], [-9.324, 1.585, 16.25], [-0.615, 1.55, 16.088], [-5.1, 6.193, 16.667], [-7.913, 6.174, 16.868], [-10.732, 6.155, 16.784], [-2.122, 6.163, 16.634], [-3.523, 4.328, 17.505], [-6.337, 4.316, 17.699], [-9.407, 4.28, 17.736], [-0.744, 4.295, 17.496], [-4.978, 2.257, 18.28], [-7.866, 2.275, 18.402], [-10.832, 2.285, 18.39], [-2.159, 2.281, 18.24], [-3.578, 0.002, 18.813], [-6.445, 0.014, 18.942], [-9.349, 0.012, 18.947], [-0.715, 0.004, 18.846], [-4.92, 4.656, 19.694], [-7.841, 4.654, 19.636], [-10.91, 4.645, 19.647], [-2.17, 4.665, 19.614], [-3.538, 2.767, 20.426], [-6.412, 2.787, 20.465], [-9.351, 2.782, 20.422], [-0.78, 2.762, 20.494], [-4.999, 0.744, 21.163], [-7.912, 0.751, 21.201], [-10.777, 0.739, 21.123], [-2.157, 0.725, 21.125]]}}, {"contact_face": "(101)", "contact_strains_percent": [0.4, -0.8], "area_angstrom2": 102.5, "formula": "Cu40Si127Ti52", "electron_barrier_eV": 0.26, "hole_barrier_eV": 0.86, "interface_energy_J_per_m2": 0.32, "depth_of_the_deepest_atom_whose_bonding_differs_from_the_bulks_angstrom": 3.9, "k_mesh": [4, 2, 1], "largest_force_eV_per_angstrom": 0.221, "relaxation_settled": true, "thickest_mixed_layer_angstrom": 3.8, "contact_atoms": 92, "contact_atoms_over_3.6_angstrom_from_the_semiconductors": 50, "structure_from_the_learned_potential": {"lattice_angstrom": [[0.0, 6.662, 0.0], [-15.386, 0.0, 0.0], [2.358, 0.304, 36.788]], "species": ["Ti", "Ti", "Ti", "Ti", "Ti", "Cu", "Cu", "Cu", "Cu", "Cu", "Cu", "Cu", "Cu", "Cu", "Cu", "Ti", "Si", "Ti", "Ti", "Ti", "Ti", "Ti", "Ti", "Ti", "Ti", "Si", "Si", "Si", "Si", "Si", "Si", "Si", "Si", "Si", "Si", "Si", "Si", "Si", "Si", "Ti", "Si", "Si", "Si", "Si", "Si", "Si", "Si", "Si", "Si", "Si", "Si", "Si", "Si", "Si", "Si", "Si", "Si", "Si", "Si", "Si", "Si", "Si", "Si", "Si", "Si", "Si", "Si", "Si", "Si", "Si", "Si", "Si", "Si", "Si", "Si", "Si", "Si", "Si", "Si", "Si", "Si", "Si", "Si", "Si", "Si", "Si", "Si", "Si", "Si", "Si", "Si", "Si", "Si", "Si", "Si", "Si", "Si", "Si", "Si", "Si", "Si", "Si", "Si", "Si", "Si", "Si", "Si", "Si", "Si", "Si", "Si", "Si", "Si", "Si", "Si", "Si", "Si", "Si", "Si", "Si", "Si", "Si", "Si", "Si", "Si", "Si", "Si", "Si", "Si", "Si", "Si", "Si", "Si", "Si", "Si", "Si", "Si", "Si", "Ti", "Ti", "Si", "Ti", "Si", "Si", "Si", "Si", "Si", "Si", "Si", "Si", "Si", "Si", "Si", "Si", "Ti", "Ti", "Ti", "Ti", "Ti", "Ti", "Ti", "Ti", "Ti", "Cu", "Si", "Cu", "Cu", "Cu", "Cu", "Cu", "Cu", "Cu", "Cu", "Cu", "Ti", "Ti", "Ti", "Ti", "Ti", "Ti", "Ti", "Ti", "Ti", "Ti", "Cu", "Cu", "Cu", "Cu", "Cu", "Cu", "Cu", "Cu", "Cu", "Cu", "Ti", "Ti", "Ti", "Ti", "Ti", "Ti", "Ti", "Ti", "Ti", "Ti", "Cu", "Cu", "Cu", "Cu", "Cu", "Cu", "Cu", "Cu", "Cu", "Cu", "Ti", "Ti", "Ti", "Ti", "Ti"], "cartesian_positions_angstrom": [[-8.914, 0.94, -15.51], [-12.039, 0.927, -15.402], [-2.725, 0.988, -15.343], [-5.835, 0.951, -15.335], [-15.003, 0.955, -15.314], [-10.503, 2.943, -14.822], [-7.455, 3.03, -14.775], [-4.281, 3.024, -14.706], [-1.072, 2.991, -14.684], [-13.487, 2.91, -14.48], [-11.977, 4.809, -13.988], [-15.012, 4.851, -13.876], [-2.772, 4.973, -13.925], [-5.796, 4.967, -13.887], [-9.023, 4.698, -13.747], [-10.491, 0.152, -13.312], [-9.001, 2.273, -13.145], [-7.497, 0.178, -13.117], [-1.138, 0.229, -13.125], [-4.237, 0.311, -13.055], [-13.445, 0.24, -12.928], [-5.945, 2.652, -12.82], [-2.592, 2.735, -12.74], [-15.117, 2.443, -12.33], [-11.566, 2.528, -12.417], [-12.291, 4.93, -11.682], [-14.762, 4.868, -11.553], [-2.486, 5.386, -11.565], [-5.984, 5.302, -11.521], [-9.471, 5.412, -11.429], [-7.804, 2.031, -11.065], [-4.23, 1.976, -11.057], [-11.409, 0.306, -10.821], [-15.031, 0.4, -10.786], [-9.803, 3.201, -10.632], [-13.3, 3.043, -10.611], [-1.364, 3.596, -10.624], [-7.707, 6.478, -10.407], [-4.249, 6.364, -10.401], [-2.002, 1.112, -10.332], [-5.988, 3.28, -10.324], [-15.327, 0.022, -8.394], [-11.531, 0.053, -8.396], [-13.417, 3.335, -8.288], [-1.86, 3.342, -8.321], [-9.672, 3.327, -8.268], [-3.858, 6.622, -8.143], [-7.697, 6.633, -8.111], [-5.797, 3.346, -8.055], [-15.338, 4.457, -7.506], [-1.863, 1.112, -7.52], [-11.542, 4.502, -7.498], [-13.436, 1.133, -7.487], [-9.649, 1.125, -7.461], [-3.792, 4.395, -7.441], [-5.771, 1.099, -7.409], [-7.764, 4.415, -7.409], [-5.77, 1.11, -5.104], [-7.693, 4.442, -5.104], [-1.923, 1.11, -5.104], [-3.846, 4.442, -5.104], [-13.462, 1.11, -5.104], [0.0, 4.442, -5.104], [-9.616, 1.11, -5.104], [-11.539, 4.442, -5.104], [-3.846, 2.221, -4.318], [-5.77, 5.552, -4.318], [0.0, 2.221, -4.318], [-1.923, 5.552, -4.318], [-11.539, 2.221, -4.318], [-13.462, 5.552, -4.318], [-7.693, 2.221, -4.318], [-9.616, 5.552, -4.318], [-3.846, 2.221, -1.963], [-5.77, 5.552, -1.963], [0.0, 2.221, -1.963], [-1.923, 5.552, -1.963], [-11.539, 2.221, -1.963], [-13.462, 5.552, -1.963], [-7.693, 2.221, -1.963], [-9.616, 5.552, -1.963], [-1.923, 3.331, -1.178], [-3.846, 0.0, -1.178], [-13.462, 3.331, -1.178], [0.0, 6.662, -1.178], [-9.616, 3.331, -1.178], [-11.539, 6.662, -1.178], [-5.77, 3.331, -1.178], [-7.693, 6.662, -1.178], [-1.923, 3.331, 1.178], [-3.846, 6.662, 1.178], [-13.462, 3.331, 1.178], [0.0, 6.662, 1.178], [-9.616, 3.331, 1.178], [-11.539, 6.662, 1.178], [-5.77, 3.331, 1.178], [-7.693, 6.662, 1.178], [0.0, 4.442, 1.963], [-1.923, 1.11, 1.963], [-11.539, 4.442, 1.963], [-13.462, 1.11, 1.963], [-7.693, 4.442, 1.963], [-9.616, 1.11, 1.963], [-3.846, 4.442, 1.963], [-5.77, 1.11, 1.963], [0.0, 4.442, 4.318], [-1.923, 1.11, 4.318], [-11.539, 4.442, 4.318], [-13.462, 1.11, 4.318], [-7.693, 4.442, 4.318], [-9.616, 1.11, 4.318], [-3.846, 4.442, 4.318], [-5.77, 1.11, 4.318], [-13.462, 5.552, 5.104], [0.0, 2.221, 5.104], [-9.616, 5.552, 5.104], [-11.539, 2.221, 5.104], [-5.77, 5.552, 5.104], [-7.693, 2.221, 5.104], [-1.923, 5.552, 5.104], [-3.846, 2.221, 5.104], [-1.903, 5.484, 7.432], [-0.029, 2.137, 7.444], [-5.75, 5.467, 7.456], [-13.502, 5.488, 7.458], [-7.744, 2.252, 7.472], [-3.835, 2.15, 7.477], [-11.548, 2.241, 7.48], [-9.644, 5.466, 7.481], [-7.682, 6.645, 8.066], [-11.577, 6.644, 8.167], [-3.814, 6.579, 8.182], [-0.029, 6.6, 8.253], [-13.537, 3.271, 8.276], [-1.909, 3.282, 8.281], [-5.752, 3.248, 8.309], [-9.648, 3.311, 8.561], [-7.112, 0.396, 10.245], [-9.504, 5.801, 10.174], [-11.827, 3.245, 10.308], [-11.939, 0.623, 10.374], [-3.756, 2.891, 10.386], [-3.639, 0.122, 10.473], [-1.234, 2.72, 10.586], [-0.204, 6.604, 10.584], [-6.223, 2.54, 10.612], [-9.786, 1.767, 10.617], [-14.284, 2.76, 10.724], [-8.215, 3.69, 10.886], [-2.052, 4.92, 11.406], [-13.977, 5.016, 11.436], [-4.719, 4.949, 11.56], [-11.535, 5.317, 11.744], [-7.318, 5.603, 11.975], [-1.989, 0.879, 12.246], [-5.209, 0.824, 12.271], [-13.796, 0.81, 12.282], [-8.085, 1.378, 12.439], [-11.01, 1.069, 12.706], [-9.788, 3.612, 12.907], [-0.353, 3.347, 12.965], [-6.362, 3.518, 13.048], [-12.773, 3.328, 13.075], [-3.466, 3.143, 13.136], [-2.043, 5.227, 13.821], [-14.24, 5.348, 13.847], [-4.693, 5.345, 13.88], [-8.197, 5.557, 14.034], [-11.248, 5.48, 14.031], [-0.444, 0.608, 14.389], [-3.383, 0.67, 14.517], [-6.46, 0.695, 14.542], [-12.799, 0.682, 14.664], [-9.598, 0.751, 14.741], [-1.905, 2.758, 15.215], [-8.066, 2.745, 15.216], [-14.328, 2.627, 15.277], [-11.202, 2.714, 15.292], [-4.957, 2.661, 15.325], [-6.482, 4.921, 15.876], [-3.441, 4.953, 16.014], [-0.399, 4.919, 15.881], [-12.782, 4.905, 15.95], [-9.659, 4.95, 15.953], [-4.971, 0.319, 16.559], [-1.848, 0.35, 16.563], [-14.367, 0.279, 16.553], [-11.233, 0.283, 16.572], [-7.98, 0.273, 16.532], [-6.554, 2.187, 17.351], [-3.382, 2.182, 17.324], [-0.403, 2.206, 17.402], [-12.788, 2.136, 17.313], [-9.599, 2.125, 17.247], [-4.988, 4.162, 18.087], [-1.909, 4.178, 18.141], [-14.24, 4.16, 18.138], [-11.188, 4.13, 18.064], [-8.106, 4.154, 18.05], [-6.537, 6.441, 18.612], [-3.444, 6.448, 18.646], [-0.383, 6.468, 18.671], [-12.727, 6.432, 18.626], [-9.633, 6.419, 18.593], [-4.938, 1.784, 19.316], [-1.941, 1.813, 19.418], [-14.194, 1.807, 19.417], [-11.172, 1.741, 19.286], [-8.172, 1.79, 19.32], [-6.557, 3.627, 20.026], [-3.488, 3.683, 20.162], [-0.357, 3.68, 20.19], [-12.593, 3.642, 20.18], [-9.733, 3.65, 20.146], [-5.038, 5.672, 20.84], [-1.928, 5.702, 20.839], [-14.207, 5.686, 20.851], [-11.179, 5.664, 20.817], [-8.093, 5.648, 20.766]]}, "structure_relaxed_in_r2scan": {"lattice_angstrom": [[0.0, 6.662, 0.0], [-15.386, 0.0, 0.0], [2.409, 0.232, 36.753]], "species": ["Ti", "Ti", "Ti", "Ti", "Ti", "Cu", "Cu", "Cu", "Cu", "Cu", "Cu", "Cu", "Cu", "Cu", "Cu", "Ti", "Si", "Ti", "Ti", "Ti", "Ti", "Ti", "Ti", "Ti", "Ti", "Si", "Si", "Si", "Si", "Si", "Si", "Si", "Si", "Si", "Si", "Si", "Si", "Si", "Si", "Ti", "Si", "Si", "Si", "Si", "Si", "Si", "Si", "Si", "Si", "Si", "Si", "Si", "Si", "Si", "Si", "Si", "Si", "Si", "Si", "Si", "Si", "Si", "Si", "Si", "Si", "Si", "Si", "Si", "Si", "Si", "Si", "Si", "Si", "Si", "Si", "Si", "Si", "Si", "Si", "Si", "Si", "Si", "Si", "Si", "Si", "Si", "Si", "Si", "Si", "Si", "Si", "Si", "Si", "Si", "Si", "Si", "Si", "Si", "Si", "Si", "Si", "Si", "Si", "Si", "Si", "Si", "Si", "Si", "Si", "Si", "Si", "Si", "Si", "Si", "Si", "Si", "Si", "Si", "Si", "Si", "Si", "Si", "Si", "Si", "Si", "Si", "Si", "Si", "Si", "Si", "Si", "Si", "Si", "Si", "Si", "Si", "Si", "Si", "Ti", "Ti", "Si", "Ti", "Si", "Si", "Si", "Si", "Si", "Si", "Si", "Si", "Si", "Si", "Si", "Si", "Ti", "Ti", "Ti", "Ti", "Ti", "Ti", "Ti", "Ti", "Ti", "Cu", "Si", "Cu", "Cu", "Cu", "Cu", "Cu", "Cu", "Cu", "Cu", "Cu", "Ti", "Ti", "Ti", "Ti", "Ti", "Ti", "Ti", "Ti", "Ti", "Ti", "Cu", "Cu", "Cu", "Cu", "Cu", "Cu", "Cu", "Cu", "Cu", "Cu", "Ti", "Ti", "Ti", "Ti", "Ti", "Ti", "Ti", "Ti", "Ti", "Ti", "Cu", "Cu", "Cu", "Cu", "Cu", "Cu", "Cu", "Cu", "Cu", "Cu", "Ti", "Ti", "Ti", "Ti", "Ti"], "cartesian_positions_angstrom": [[-8.962, 0.936, -15.47], [-12.072, 0.923, -15.371], [-2.794, 1.005, -15.338], [-5.878, 0.974, -15.317], [-15.061, 0.965, -15.339], [-10.558, 2.95, -14.803], [-7.484, 3.006, -14.789], [-4.317, 3.059, -14.683], [-1.132, 2.969, -14.705], [-13.538, 2.894, -14.535], [-12.028, 4.783, -13.973], [-15.108, 4.805, -13.891], [-2.79, 4.989, -13.946], [-5.869, 4.98, -13.928], [-8.996, 4.684, -13.735], [-10.557, 0.109, -13.274], [-9.072, 2.267, -13.134], [-7.513, 0.177, -13.09], [-1.182, 0.254, -13.161], [-4.282, 0.278, -13.04], [-13.551, 0.105, -13.015], [-5.989, 2.714, -12.819], [-2.613, 2.766, -12.76], [-15.082, 2.46, -12.366], [-11.6, 2.522, -12.434], [-12.249, 4.944, -11.648], [-14.73, 4.846, -11.545], [-2.472, 5.409, -11.585], [-5.97, 5.298, -11.562], [-9.456, 5.449, -11.395], [-7.829, 2.037, -11.076], [-4.246, 1.983, -11.069], [-11.386, 0.369, -10.795], [-15.05, 0.449, -10.818], [-9.825, 3.234, -10.648], [-13.284, 3.028, -10.59], [-1.375, 3.587, -10.633], [-7.675, 6.481, -10.404], [-4.273, 6.384, -10.412], [-2.026, 1.118, -10.314], [-5.99, 3.293, -10.327], [-15.311, 0.013, -8.428], [-11.531, 0.039, -8.394], [-13.422, 3.334, -8.274], [-1.864, 3.347, -8.329], [-9.676, 3.332, -8.284], [-3.858, 6.625, -8.147], [-7.698, 6.641, -8.109], [-5.804, 3.348, -8.056], [-15.348, 4.461, -7.505], [-1.846, 1.096, -7.517], [-11.542, 4.491, -7.484], [-13.439, 1.12, -7.485], [-9.654, 1.127, -7.463], [-3.794, 4.396, -7.445], [-5.769, 1.098, -7.411], [-7.771, 4.415, -7.411], [-5.77, 1.11, -5.104], [-7.693, 4.442, -5.104], [-1.923, 1.11, -5.104], [-3.846, 4.442, -5.104], [-13.462, 1.11, -5.104], [0.0, 4.442, -5.104], [-9.616, 1.11, -5.104], [-11.539, 4.442, -5.104], [-3.846, 2.221, -4.318], [-5.77, 5.552, -4.318], [0.0, 2.221, -4.318], [-1.923, 5.552, -4.318], [-11.539, 2.221, -4.318], [-13.462, 5.552, -4.318], [-7.693, 2.221, -4.318], [-9.616, 5.552, -4.318], [-3.846, 2.221, -1.963], [-5.77, 5.552, -1.963], [0.0, 2.221, -1.963], [-1.923, 5.552, -1.963], [-11.539, 2.221, -1.963], [-13.462, 5.552, -1.963], [-7.693, 2.221, -1.963], [-9.616, 5.552, -1.963], [-1.923, 3.331, -1.178], [-3.846, 0.0, -1.178], [-13.462, 3.331, -1.178], [0.0, 6.662, -1.178], [-9.616, 3.331, -1.178], [-11.539, 6.662, -1.178], [-5.77, 3.331, -1.178], [-7.693, 6.662, -1.178], [-1.923, 3.331, 1.178], [-3.846, 6.662, 1.178], [-13.462, 3.331, 1.178], [0.0, 6.662, 1.178], [-9.616, 3.331, 1.178], [-11.539, 6.662, 1.178], [-5.77, 3.331, 1.178], [-7.693, 6.662, 1.178], [0.0, 4.442, 1.963], [-1.923, 1.11, 1.963], [-11.539, 4.442, 1.963], [-13.462, 1.11, 1.963], [-7.693, 4.442, 1.963], [-9.616, 1.11, 1.963], [-3.846, 4.442, 1.963], [-5.77, 1.11, 1.963], [0.0, 4.442, 4.318], [-1.923, 1.11, 4.318], [-11.539, 4.442, 4.318], [-13.462, 1.11, 4.318], [-7.693, 4.442, 4.318], [-9.616, 1.11, 4.318], [-3.846, 4.442, 4.318], [-5.77, 1.11, 4.318], [-13.462, 5.552, 5.104], [0.0, 2.221, 5.104], [-9.616, 5.552, 5.104], [-11.539, 2.221, 5.104], [-5.77, 5.552, 5.104], [-7.693, 2.221, 5.104], [-1.923, 5.552, 5.104], [-3.846, 2.221, 5.104], [-1.937, 5.459, 7.433], [-0.064, 2.194, 7.459], [-5.749, 5.495, 7.478], [-13.482, 5.514, 7.449], [-7.759, 2.287, 7.457], [-3.815, 2.189, 7.447], [-11.54, 2.272, 7.492], [-9.634, 5.517, 7.472], [-7.666, 6.699, 8.125], [-11.584, 6.687, 8.228], [-3.813, 6.619, 8.2], [-0.054, 6.608, 8.189], [-13.533, 3.31, 8.268], [-1.947, 3.289, 8.411], [-5.747, 3.248, 8.274], [-9.629, 3.324, 8.612], [-7.141, 0.528, 10.327], [-9.463, 5.68, 10.104], [-11.689, 3.031, 10.381], [-12.111, 0.345, 10.482], [-3.34, 2.94, 10.703], [-3.693, 0.127, 10.521], [-0.866, 2.188, 10.641], [-0.323, 6.504, 10.517], [-5.974, 2.658, 10.591], [-9.629, 1.596, 10.588], [-14.207, 3.246, 10.645], [-8.099, 3.583, 10.869], [-2.067, 5.101, 11.417], [-13.823, 5.379, 11.512], [-4.743, 4.935, 11.598], [-11.288, 5.173, 11.78], [-7.376, 5.587, 11.92], [-2.111, 0.926, 12.415], [-5.287, 0.812, 12.327], [-14.162, 1.176, 12.236], [-8.086, 1.362, 12.568], [-11.039, 1.128, 12.638], [-9.626, 3.574, 13.004], [-0.451, 3.409, 12.912], [-6.384, 3.553, 13.063], [-12.765, 3.465, 13.06], [-3.475, 3.18, 13.307], [-1.988, 5.373, 13.871], [-14.288, 5.5, 13.828], [-4.743, 5.373, 13.914], [-8.132, 5.617, 14.046], [-11.143, 5.526, 14.036], [-0.448, 0.714, 14.46], [-3.473, 0.707, 14.6], [-6.426, 0.728, 14.633], [-12.785, 0.761, 14.55], [-9.597, 0.796, 14.714], [-1.916, 2.794, 15.283], [-8.033, 2.767, 15.248], [-14.307, 2.704, 15.227], [-11.179, 2.763, 15.278], [-4.979, 2.711, 15.372], [-6.487, 4.962, 15.932], [-3.457, 4.977, 16.018], [-0.374, 4.979, 15.906], [-12.758, 4.955, 15.914], [-9.624, 4.969, 15.963], [-4.973, 0.347, 16.636], [-1.892, 0.372, 16.591], [-14.287, 0.328, 16.511], [-11.23, 0.304, 16.517], [-8.025, 0.306, 16.554], [-6.549, 2.194, 17.377], [-3.402, 2.206, 17.356], [-0.388, 2.208, 17.35], [-12.749, 2.174, 17.295], [-9.621, 2.155, 17.269], [-4.991, 4.174, 18.109], [-1.894, 4.185, 18.126], [-14.232, 4.175, 18.095], [-11.186, 4.154, 18.058], [-8.105, 4.167, 18.069], [-6.557, 6.426, 18.622], [-3.444, 6.44, 18.648], [-0.366, 6.459, 18.621], [-12.705, 6.439, 18.602], [-9.643, 6.421, 18.598], [-4.959, 1.758, 19.337], [-1.92, 1.775, 19.38], [-14.214, 1.783, 19.382], [-11.171, 1.745, 19.301], [-8.151, 1.76, 19.327], [-6.569, 3.585, 20.028], [-3.459, 3.638, 20.146], [-0.352, 3.643, 20.16], [-12.633, 3.614, 20.134], [-9.706, 3.612, 20.124], [-5.035, 5.634, 20.804], [-1.911, 5.666, 20.797], [-14.21, 5.651, 20.797], [-11.184, 5.613, 20.796], [-8.096, 5.597, 20.766]]}}], "notes_on_the_results": {"notes": ["in all of its cells the two crystals have mixed, so the interface isn't abrupt: the barrier there is that of the mixed layer found, and not of the contact's own crystal and face, and the interface energy includes the heat of that reaction, as far as this thin cell and short search let it go", "the search could add or remove atoms at the chemical potentials given, as if from a reservoir, and the interface energy includes what that gained; had the two crystals been their only source, with pure elements left over, the same cells would give 0.35 J/m², or less if those elements reacted in turn"]}, "run_times": ["structure search with the learned potential PET-MAD, 3 runs (171 to 219 atoms): 949 to 1,369 s each on 16 vCPUs (AMD EPYC).", "r²SCAN relaxation in our DFT code, 3 runs (171 to 219 atoms): 235 to 522 s each on 16 vCPUs (AMD EPYC).", "r²SCAN single point in our DFT code (217 atoms): 1,694 s on 16 vCPUs (AMD EPYC).", "r²SCAN single point in our DFT code, 2 runs (171 to 219 atoms): 190 to 195 s each on 16 vCPUs (AMD EPYC, Intel Xeon)."]}